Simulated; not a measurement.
{"formula": "PbGaO(BO3)", "space_group": "Pnma", "property": "Seebeck coefficient against doping and temperature", "of": {"carriers": "holes"}, "method": {"name": "Boltzmann equation at a constant relaxation time, on HSE06's bands with spin–orbit coupling, as our own script fitted them to its levels and r²SCAN's", "program": "The DFT code and BoltzTraP2 26.3.1", "known_error": "In our only tests with gaps over 1 eV in r²SCAN, on three oxides and TiCoSb, whose gaps reach 2.2 eV, it fell short of all 14 measured coefficients, typically by a third. Our checks add no k-points between the lines that a note describes, so a value can occasionally be off by several times what they show, above all where many bands cross near an edge, as in a supercell."}, "notes": ["Each mass is that of one parabolic band with as many holes and the same conductivity or Seebeck coefficient.", "The values without an axis are for grains of all orientations side by side.", "While one sign of carrier conducts, the coefficient depends on how the relaxation time changes with energy, and not on its length. The second set of values has scattering in proportion to the density of states, which in doped crystals missed measurements by more, nearly always falling short, and sometimes had the wrong sign.", "The highest power factor is sought among the dopings of 10¹⁷ to 10²¹ per cm³ that give the coefficient the carriers' own sign, and leave the Fermi level within 0.5 eV of the gap.", "Doping only moves the Fermi level in the static crystal's bands, which is crude at 10²¹ per cm³. Phonon drag and polarons are left out, and whether the crystal can be so doped or so heated isn't calculated.", "The remaining notes are on the crystal's structure and ground state.", "The gap in r²SCAN is typically 20 to 30% too narrow, by our tests.", "With spin–orbit coupling a gap in r²SCAN is usually too narrow, so it needn't be nearer the real one than the gap without."], "values": {"net_doping_per_cm3": [1e+18, 1e+19, 1e+20, 1e+21], "seebeck_coefficient_microvolt_per_K": {"300 K": [619, 421, 225, 63], "600 K": [693, 494, 297, 114], "900 K": [736, 538, 340, 150]}, "seebeck_coefficient_with_scattering_by_density_of_states_microvolt_per_K": {"300 K": [598, 400, 203, 43], "600 K": [662, 464, 267, 79], "900 K": [699, 500, 302, 110]}, "seebeck_coefficient_by_axis_microvolt_per_K": {"a": {"300 K": [641, 442, 245, 71], "600 K": [711, 513, 315, 125], "900 K": [754, 555, 357, 165]}, "b": {"300 K": [638, 439, 242, 71], "600 K": [711, 513, 315, 128], "900 K": [755, 556, 358, 167]}, "c": {"300 K": [610, 411, 216, 56], "600 K": [681, 483, 286, 103], "900 K": [722, 524, 326, 137]}}, "conductivity_over_relaxation_time_1e18_per_ohm_m_s": {"300 K": [0.014, 0.14, 1.4, 14], "600 K": [0.014, 0.14, 1.4, 14], "900 K": [0.013, 0.13, 1.3, 13]}, "conductivity_over_relaxation_time_by_axis_1e18_per_ohm_m_s": {"a": {"300 K": [0.0068, 0.069, 0.72, 9.0], "600 K": [0.008, 0.08, 0.81, 8.7], "900 K": [0.0082, 0.082, 0.83, 8.4]}, "b": {"300 K": [0.0075, 0.075, 0.78, 9.5], "600 K": [0.0086, 0.086, 0.87, 9.3], "900 K": [0.0089, 0.089, 0.89, 9.1]}, "c": {"300 K": [0.028, 0.28, 2.8, 25], "600 K": [0.026, 0.26, 2.6, 23], "900 K": [0.023, 0.23, 2.3, 20]}}, "fermi_level_below_the_valence_band_top_eV": {"300 K": [-0.13, -0.07, 0.0, 0.14], "600 K": [-0.3, -0.18, -0.06, 0.12], "900 K": [-0.49, -0.31, -0.13, 0.1]}, "conductivity_mass_in_electron_masses": {"300 K": [2.0, 2.0, 2.0, 2.0], "600 K": [2.0, 2.0, 2.0, 2.1], "900 K": [2.1, 2.1, 2.1, 2.2]}, "seebeck_mass_in_electron_masses": {"300 K": [2.7, 2.6, 2.6, 2.1], "600 K": [2.3, 2.3, 2.3, 2.1], "900 K": [2.2, 2.2, 2.2, 2.0]}, "highest_power_factor_over_relaxation_time_1e10_W_per_m_K2_s": {"300 K": 8.3, "600 K": 19, "900 K": 29}, "doping_at_that_power_factor_per_cm3": {"300 K": 3e+20, "600 K": 5e+20, "900 K": 8e+20}, "seebeck_coefficient_at_that_power_factor_microvolt_per_K": {"300 K": 152, "600 K": 158, "900 K": 165}, "gap_of_these_bands_eV": 4.15}, "structure": {"cell": {"a": 7.093, "b": 5.902, "c": 8.223}, "sites": [["Pb", "4c", 0.0692, 0.25, 0.3599], ["Ga", "4a", 0, 0, 0], ["B", "4c", 0.2761, 0.25, 0.7634], ["O", "4c", 0.1748, 0.25, 0.9063], ["O", "4c", 0.4004, 0.25, 0.3845], ["O", "8d", 0.1716, 0.5474, 0.1924]], "relaxed_in": "r²SCAN", "starting_structure": "a measured one from the Crystallography Open Database"}, "ground_state": {"method": "r²SCAN", "program": "dft", "energy_above_hull_meV_per_atom": 0, "magnetic_order": "none"}, "notes_on_the_results": {"notes": ["The bands are r²SCAN's, corrected by a fit to HSE06's own levels at 36 k-points. Near the edges the fit misses a point that is left out of it by about 8 meV, on average.", "The bands have a gap of 4.15 eV, against a gap of 3.51 eV in r²SCAN with spin–orbit coupling.", "Within 0.3 eV of their top, the valence bands have maxima at Γ (one valley).", "The sums count the calculated bands' states within 1.2 eV of the band edges, with BoltzTraP2's limit on the Fermi function's argument (fd._FD_XMAX) set to 60. For the second set, our script finds the mean squared velocity at each energy in bins of 0.005 meV, on up to eight randomly shifted k-meshes.", "BoltzTraP2 interpolated the bands from 563 k-points that symmetry leaves distinct, and misses further points near the edges by about 1 meV. The crystal's lattice planes lie up to 8.2 Å apart, so each k-point near a band edge was put on a line of 12 across the zone, at right angles to those planes. As a check, the sums were repeated with lines of half as many, and with a Fourier series that is smoother from one line to the next, each time with other random shifts. That changes the given tables of Seebeck coefficients and conductivities by 4% or less, with a coefficient's size taken as at least 86 μV/K and at most 500."]}, "run_times": {"this_property": ["r²SCAN+SOC single point with band energies, 9 runs (28 atoms, 36 k-points): from 43 s (bands at 3 k-points) to 65 s (bands at 30 k-points) on 16 vCPUs (Intel Xeon), summing to 8.1 min.", "Gaussian-process model of a hybrid's correction to the bands, 3 runs: 1 to 3 s each on 4 vCPUs, summing to 6 s.", "HSE06+SOC single point with band energies, 4 runs (28 atoms, 12 k-points, light settings): from 1.9 min (bands at 6 k-points) to 2.9 min (bands at 9 k-points) on 32 vCPUs (Intel Xeon), summing to 9.3 min.", "r²SCAN+SOC single point with band energies, 4 runs (28 atoms, 36 k-points): from 93 s to 3.0 min (both of those: bands at 64 k-points) on 16 vCPUs (Intel Xeon), summing to 8.2 min.", "BoltzTraP2, band interpolation and Boltzmann transport, 3 runs (28 atoms, 12 bands): from 15 s (395 irreducible k-points) to 21 s (563 irreducible k-points) on 4 vCPUs (AMD EPYC), summing to 56 s.", "BoltzTraP2, band interpolation and search for valleys (28 atoms, 12 bands, 314 irreducible k-points): 3 s on 4 vCPUs (AMD EPYC).", "Together these used 9.4 vCPU-hours."]}}